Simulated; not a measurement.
{"formula": "SrLaMn2O6", "space_group": "I-42m", "property": "relaxed structure and formation energy", "method": {"name": "r²SCAN+U (U = 1.7 eV on Mn)", "program": "dft", "known_error": "On oxides and halides with a U in our tests, it missed measured formation enthalpies by 0.03 eV per atom and volumes by 1% on average. Its competing phases and elements may have used any of our builds. Put on one zero, their energies agreed within 0.13 meV per atom in nine of ten, but about one magnetic run in fifty ended in another state."}, "notes": ["A learned potential took the relaxation's first steps, and DFT finished it. No distortion of lower symmetry was looked for, except any that an order of spins or orbitals brings, so the crystal may be unstable against one.", "The hull is built from a list of measured and predicted phases of these elements, in the same method. Most of those were relaxed by a learned potential and then loosely by DFT, which in a few left the potential's cell as it was.", "The energies of the metals with a U, and of O₂, F₂ and Cl₂, each have a shift that is fitted to measured formation enthalpies.", "The states at the Fermi level are averaged over about 0.1 eV.", "A label such as O1 counts that element's sites, in the structure's order.", "The formation energy is relative to fcc Sr (ferromagnetic in r²SCAN, unlike the real metal; the moments lower that metal by about 8 meV per Sr atom), double hcp La, Mn's fitted energy and O₂'s fitted energy.", "The relaxed crystal is itself among the listed phases, one from the Materials Project.", "r²SCAN+U can choose the wrong magnetic order, or give one to a crystal that really has none."], "caution": "Some of these results are doubtful; see the notes after them.", "values": {"formation_energy_eV_per_atom": -2.801, "energy_above_hull_meV_per_atom": 0, "band_gap_eV": 0.0, "states_at_fermi_level_per_eV_per_atom": 0.11, "unenhanced_sommerfeld_coefficient_mJ_per_K2_per_mol_of_atoms": 0.27, "density_g_per_cm3": 6.24, "volume_Å3_per_atom": 11.52, "magnetic_order": "ferromagnetic", "kind_of_order_is_decided_in_this_method": true, "net_moment_μB_per_formula_unit": 7.0, "dimensions_of_bonding": 3, "is_polar": false, "nearest_neighbours_Å": {"Mn–O": 1.94, "La–O": 2.53, "Sr–O": 2.59}, "neighbours": {"Sr": "12 O (4 at 2.59, 4 at 2.72 and 4 at 2.90 Å) [SrO₁₂ cuboctahedron]", "La": "12 O (4 at 2.53, 4 at 2.72 and 4 at 2.96 Å) [LaO₁₂ cuboctahedron]", "Mn": "6 O (4 at 1.94 and 2 at 1.95 Å) [MnO₆ octahedron]", "O1": "2 Mn at 1.95 Å (180° apart), 2 Sr at 2.72 Å and 2 La at 2.72 Å", "O2": "2 Mn at 1.94 Å (164° apart), 2 La at 2.53 and 2.96 Å and 2 Sr at 2.59 and 2.90 Å"}, "shortest_distances_of_other_pairs_Å": {"Sr–Mn": 3.34, "La–Mn": 3.34, "Sr–La": 3.84, "Mn–Mn": 3.84}, "lowest_mixture_of_other_formulas": [{"formula": "Sr3La5Mn8O24", "space_group": "C2", "share_of_atoms": 0.8, "formation_energy_eV_per_atom": -2.863, "structure_is_from": "the Materials Project"}, {"formula": "SrMnO3", "space_group": "C222_1", "share_of_atoms": 0.2, "formation_energy_eV_per_atom": -2.551, "structure_is_from": "the Materials Project"}], "energy_above_that_mixture_meV_per_atom": -1}, "measured": ["Measured on La0.5Sr0.5MnO3 (alloy, rhombohedral perovskite, R-3c): density 6.24 g/cm³ (powder XRD Rietveld)."], "structure": {"cell": {"a": 5.431, "c": 7.807}, "sites": [["Sr", "2a", 0, 0, 0], ["La", "2b", 0, 0, 0.5], ["Mn", "4d", 0, 0.5, 0.25], ["O", "4c", 0, 0.5, 0], ["O", "8i", 0.2156, 0.2156, 0.2553]], "relaxed_in": "r²SCAN+U (U = 1.7 eV on Mn)", "before_relaxation": {"source": "a calculated one from the Alexandria database", "space_group": "I-42m", "cell": {"a": 5.476, "c": 7.984}, "sites": [["Sr", "2a", 0, 0, 0], ["La", "2b", 0, 0, 0.5], ["Mn", "4d", 0, 0.5, 0.25], ["O", "4c", 0, 0.5, 0], ["O", "8i", 0.2053, 0.2053, 0.2577]]}}, "notes_on_the_results": {"notes": ["Through its 12 O, Sr shares faces with 6 La and 8 Mn, and corners with 12 Sr. Through its 12 O, La shares faces with 6 Sr and 8 Mn, and corners with 12 La. Through its 6 O, Mn shares faces with 4 Sr and 4 La, and corners with 6 Mn (Mn–O–Mn 164 to 180°).", "Another structure of this formula, one built by analogy with a form of SrPrMn₂O₆, in space group Pmn2_1, lies 1 meV per atom above the crystal, which counts as a tie, and has nearly the same volume.", "Occupations of the d shells' natural orbitals, out of 1 for each spin, with U = 1.7 eV on Mn: Mn, majority 1.00 × 2, 0.99, 0.65, 0.62 and minority 0.24, 0.23, 0.10 × 3.", "The electrons with a U may settle in several states, and this is the lowest that a search found in this cell.", "The crystal comes out as a metal with its U, which suits insulators: a U favours moments, and an order of charges or orbitals that would open a gap can be missed."]}, "run_times": {"relaxation_and_ground_state": ["The learned potential PET-OMat, first guess at the structure, which DFT may not use (10 atoms): 12 s on 4 vCPUs (AMD EPYC).", "r²SCAN+U single point, 23 runs (spin-polarised): from 7 s (10 atoms, 75 k-points, light settings) to 43 s (20 atoms, 36 k-points) on 4 vCPUs, summing to 7.4 min.", "r²SCAN+U single point, 7 runs (spin-polarised): from 11 s (20 atoms, 108 k-points, light settings) to 79 s (40 atoms, 256 k-points) on 16 vCPUs (AMD EPYC), summing to 3.5 min.", "r²SCAN+U search for the lowest filling of the orbitals, 3 runs (spin-polarised, light settings): from 7 s (10 atoms, 3×3×3 k-mesh) to 51 s (20 atoms, 16 k-points) on 4 vCPUs, summing to 90 s.", "r²SCAN+U relaxation, 7 runs (spin-polarised): from 13 s (10 atoms, 7×7×7 k-mesh, 5 steps) to 2.4 min (40 atoms, 256 k-points, 5 steps) on 16 vCPUs (AMD EPYC), summing to 6.2 min.", "r²SCAN+U single point (10 atoms, 6×6×6 k-mesh, spin-polarised, light settings): 40 s on 4 vCPUs (AMD EPYC).", "r²SCAN+U single point (20 atoms, 108 k-points, spin-polarised, light settings): 15 s on 16 vCPUs (AMD EPYC).", "r²SCAN+U single point with band energies, 2 runs (10 atoms, 1,024 k-points, spin-polarised): 13 s (bands at 10 k-points) and 19 s (bands at 163 k-points) on 16 vCPUs (AMD EPYC).", "Together these used 3.4 vCPU-hours."]}}